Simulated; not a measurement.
{"formula": "CaBi2O4", "space_group": "C2/m", "property": "Seebeck coefficient against doping and temperature", "of": {"carriers": "electrons"}, "method": {"name": "Boltzmann equation at a constant relaxation time, on r²SCAN's bands with spin–orbit coupling", "program": "The DFT code and BoltzTraP2 26.3.1", "known_error": "In our only tests with gaps over 1 eV in r²SCAN, on three oxides and TiCoSb, whose gaps reach 2.2 eV, it fell short of all 14 measured coefficients, typically by a third."}, "notes": ["BoltzTraP2 interpolated the bands from 352 k-points that symmetry leaves distinct, and misses further points near the edges by about 1 meV.", "Each mass is that of one parabolic band with as many electrons and the same conductivity or Seebeck coefficient.", "The values without an axis are for grains of all orientations side by side. In so low a symmetry the axes are the conductivity's principal ones, which are found anew at each doping and temperature.", "While one sign of carrier conducts, the coefficient depends on how the relaxation time changes with energy, and not on its length. The second set of values has scattering in proportion to the density of states, which in doped crystals missed measurements by more, nearly always falling short, and sometimes had the wrong sign.", "The highest power factor is sought among the dopings of 10¹⁷ to 10²¹ per cm³ that give the coefficient the carriers' own sign, and leave the Fermi level within 0.5 eV of the gap.", "Doping only moves the Fermi level in the static crystal's bands, which is crude at 10²¹ per cm³. Phonon drag and polarons are left out, and whether the crystal can be so doped or so heated isn't calculated."], "caution": "Some of these results are doubtful; see the notes after them.", "values": {"net_doping_per_cm3": [1e+18, 1e+19, 1e+20, 1e+21], "seebeck_coefficient_microvolt_per_K": {"300 K": [-430, -237, -82, null], "600 K": [-520, -324, -144, null], "900 K": [-574, -377, -189, null]}, "seebeck_coefficient_with_scattering_by_density_of_states_microvolt_per_K": {"300 K": [-380, -192, -54, null], "600 K": [-471, -276, -104, null], "900 K": [-522, -326, -142, null]}, "seebeck_coefficient_by_axis_microvolt_per_K": {"best conducting": {"300 K": [-429, -236, -81, null], "600 K": [-519, -322, -142, null], "900 K": [-571, -374, -186, null]}, "second": {"300 K": [-430, -238, -83, null], "600 K": [-522, -326, -146, null], "900 K": [-577, -380, -193, null]}, "third": {"300 K": [-430, -237, -82, null], "600 K": [-520, -324, -144, null], "900 K": [-574, -377, -190, null]}}, "conductivity_over_relaxation_time_1e18_per_ohm_m_s": {"300 K": [0.05, 0.5, 4.8, null], "600 K": [0.049, 0.49, 4.7, null], "900 K": [0.047, 0.47, 4.6, null]}, "conductivity_over_relaxation_time_by_axis_1e18_per_ohm_m_s": {"best conducting": {"300 K": [0.07, 0.69, 6.6, null], "600 K": [0.067, 0.66, 6.4, null], "900 K": [0.064, 0.64, 6.2, null]}, "second": {"300 K": [0.059, 0.59, 5.8, null], "600 K": [0.058, 0.58, 5.7, null], "900 K": [0.057, 0.57, 5.6, null]}, "third": {"300 K": [0.023, 0.22, 2.2, null], "600 K": [0.022, 0.22, 2.1, null], "900 K": [0.021, 0.21, 2.0, null]}}, "fermi_level_above_the_conduction_band_bottom_eV": {"300 K": [-0.06, 0.0, 0.12, null], "600 K": [-0.18, -0.06, 0.1, null], "900 K": [-0.32, -0.14, 0.07, null]}, "conductivity_mass_in_electron_masses": {"300 K": [0.56, 0.56, 0.58, null], "600 K": [0.58, 0.58, 0.6, null], "900 K": [0.6, 0.6, 0.61, null]}, "seebeck_mass_in_electron_masses": {"300 K": [0.61, 0.61, 0.62, null], "600 K": [0.62, 0.62, 0.62, null], "900 K": [0.62, 0.62, 0.63, null]}, "highest_power_factor_over_relaxation_time_1e10_W_per_m_K2_s": {"300 K": 3.6, "600 K": 9.9, "900 K": 18}, "doping_at_that_power_factor_per_cm3": {"300 K": 4e+19, "600 K": 1e+20, "900 K": 2e+20}, "seebeck_coefficient_at_that_power_factor_microvolt_per_K": {"300 K": -132, "600 K": -134, "900 K": -138}, "gap_of_these_bands_eV": 2.17}, "structure": {"cell": {"a": 11.241, "b": 3.519, "c": 6.653, "beta": 112.82}, "sites": [["Ca", "2a", 0, 0, 0], ["Bi", "4i", 0.2131, 0, 0.7294], ["O", "4i", 0.1831, 0, 0.3236], ["O", "4i", 0.368, 0, 0.0434]], "relaxed_in": "r²SCAN", "starting_structure": "a calculated one from the Alexandria database"}, "ground_state": {"method": "r²SCAN", "program": "dft", "energy_above_hull_meV_per_atom": 27, "magnetic_order": "none"}, "notes_on_the_results": {"notes": ["The bands have a gap of 2.17 eV, against a gap of 2.24 eV without spin–orbit coupling.", "Within 0.3 eV of their bottom, the conduction bands have minima at the zone-boundary point k = (1, 0, 0) (one valley). Here k is in the reciprocal axes of the conventional cell. Valleys with a barrier of under 15 meV between them count as one.", "A null Seebeck coefficient at one doping is where the Fermi level would lie over 0.5 eV beyond the gap, which wasn't calculated.", "The remaining notes are on the crystal's structure and ground state.", "The crystal lies 27 meV per atom above another structure of this formula, one from the Materials Project in space group C2/c.", "Without spin–orbit coupling, a wide gap in r²SCAN of an oxide of Bi is typically within about 10% of the measured edge of absorption."]}, "run_times": {"this_property": ["r²SCAN+SOC single point with band energies, 3 runs (7 atoms, 80 k-points): from 8 s (bands at 33 k-points) to 19 s (bands at 247 k-points) on 16 vCPUs (AMD EPYC), summing to 40 s.", "BoltzTraP2, band interpolation and Boltzmann transport (7 atoms, 6 bands, 352 irreducible k-points): 7 s on 4 vCPUs (AMD EPYC).", "BoltzTraP2, band interpolation and search for valleys (7 atoms, 6 bands, 352 irreducible k-points): 4 s on 4 vCPUs (AMD EPYC).", "Together these used 11 vCPU-minutes."]}}